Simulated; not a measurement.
{"formula": "SrIn2P2", "space_group": "P6_3/mmc", "property": "Bader charges", "method": {"name": "r²SCAN+rVV10, with Bader's analysis of the density", "program": "our DFT code", "known_error": "In our tests on over 100 crystals, our DFT code's and VASP's mean charges of an element differed by 0.01 e in the median, and by about 0.3 e at most, in perchlorates, where our DFT code's match a calculation with all the electrons."}, "notes": ["A Bader charge is not an oxidation state: in a salt it's usually smaller, and in an alloy it also counts how the atoms share the space.", "Our own script averages the atoms' charges, and gives any maximum of the density on a bond between two like atoms of a non-metal or metalloid to those atoms."], "caution": "The crystal's structure or ground state is in some doubt; see the notes after the results.", "structure": {"cell": {"a": 4.106, "c": 17.854}, "sites": [["Sr", "2a", 0, 0, 0], ["In", "4f", "1/3", "2/3", 0.1722], ["P", "4f", "1/3", "2/3", 0.6087]], "relaxed_in": "r²SCAN+rVV10", "starting_structure": "a measured one from the Crystallography Open Database"}, "values": {"mean_charges_e": {"Sr": 1.43, "In": 0.65, "P": -1.36}, "mean_basin_volumes_Å3": {"Sr": 18.8, "In": 25.1, "P": 30.6}}, "ground_state": {"method": "r²SCAN+rVV10", "program": "our DFT code", "energy_above_hull_meV_per_atom": 0, "magnetic_order": "none"}, "notes_on_the_results": {"notes": ["The remaining notes are on the crystal's structure and ground state.", "Learned potentials relaxed some other structures of this formula and put them higher, and DFT didn't calculate them, so one may still be lower.", "At its size, the gap in r²SCAN+rVV10 is typically 20 to 40% too narrow, by our tests, and can be under half the real one."]}, "run_times": {"this_property": ["Our DFT code, r²SCAN+rVV10 single point with Bader charges (10 atoms, 243 k-points): 10 s on 4 vCPUs (AMD EPYC)."]}}